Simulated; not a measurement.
{"formula": "NbPd2", "space_group": "Immm", "property": "shifts of the vibrations at Γ with pressure", "method": {"name": "harmonic modes at Γ, from force constants by perturbation theory in r²SCAN, in cells with 2% less and more volume, with the shape and atoms relaxed", "program": "The DFT code, with our own scripts for the modes and their slopes", "known_error": "In our only test on a metal, Sb, the slope was nearly twice the measured one, while in 14 insulators without moments, half of 62 measured slopes, all under 10 cm⁻¹ per GPa, were met within 0.4."}, "notes": ["A Grüneisen parameter is −d ln ν/d ln V, and a slope is that times the frequency over the bulk modulus, both at zero pressure and 0 K.", "In our tests, two codes' Grüneisen parameters differed by up to 0.15 for lines above 170 cm⁻¹, and mostly by up to 0.4 for those from 90 to 150, and none under 90 was compared. For a line near 90 cm⁻¹ that pressure softens fast, they were −5.9 and −4.4.", "The k-points can move a metal's low modes far: in our tests a denser mesh raised one by half in one metal, and made a large imaginary one real in another."], "caution": "Some of these results are doubtful; see the notes after them.", "structure": {"cell": {"a": 2.827, "b": 3.93, "c": 8.41}, "sites": [["Nb", "2a", 0, 0, 0], ["Pd", "4i", 0, 0, 0.3336]], "relaxed_in": "r²SCAN", "starting_structure": "a calculated one from the Materials Project"}, "values": {"highest_mode_slope_cm-1_per_GPa": 2.0, "highest_mode_gruneisen_parameter": 2.11, "least_gruneisen_parameter_of_modes_from_50_cm-1": 1.9, "modes": [{"frequency_cm-1": 133, "symmetry": "B2g", "allowed_in": "Raman", "gruneisen_parameter": 2.0, "slope_cm-1_per_GPa": 1.3, "kinetic_energy_and_motion": "Pd 100%"}, {"frequency_cm-1": 138, "symmetry": "B3u", "allowed_in": "infrared", "gruneisen_parameter": 1.9, "slope_cm-1_per_GPa": 1.2, "kinetic_energy_and_motion": "Nb 70%, Pd 30%"}, {"frequency_cm-1": 187, "symmetry": "B3g", "allowed_in": "Raman", "gruneisen_parameter": 2.58, "slope_cm-1_per_GPa": 2.3, "kinetic_energy_and_motion": "Pd 100%"}, {"frequency_cm-1": 188, "symmetry": "B1u", "allowed_in": "infrared", "gruneisen_parameter": 2.64, "slope_cm-1_per_GPa": 2.4, "kinetic_energy_and_motion": "Nb 70%, Pd 30%"}, {"frequency_cm-1": 191, "symmetry": "B2u", "allowed_in": "infrared", "gruneisen_parameter": 2.48, "slope_cm-1_per_GPa": 2.3, "kinetic_energy_and_motion": "Nb 70%, Pd 30%"}, {"frequency_cm-1": 195, "symmetry": "Ag", "allowed_in": "Raman", "gruneisen_parameter": 2.11, "slope_cm-1_per_GPa": 2.0, "kinetic_energy_and_motion": "Pd 100%"}], "bulk_modulus_GPa": 209, "percent_change_of_axes_for_1_percent_of_volume": {"a": 0.43, "b": 0.22, "c": 0.35}}, "ground_state": {"method": "r²SCAN", "program": "dft", "energy_above_hull_meV_per_atom": 0, "magnetic_order": "none"}, "notes_on_the_results": {"notes": ["If it's really a metal, free electrons largely hide the infrared lines.", "A separate calculation of its harmonic spectrum, by frozen waves, found no imaginary mode at its own wavevectors."]}, "run_times": {"this_property": ["r²SCAN relaxation in a fixed cell, 8 runs (3 atoms, 4,608 k-points): from 6 s (1 step) to 27 s (3 steps) on 16 vCPUs, summing to 1.8 min.", "r²SCAN DFPT Γ-point phonons with their ground state, 3 runs (3 atoms, 4,608 k-points): 2.9 to 3.4 min each on 16 vCPUs (AMD EPYC), summing to 9.4 min.", "Together these used 3.0 vCPU-hours."]}}